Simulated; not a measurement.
{"formula": "CrMn2Ru5", "space_group": "Cm", "property": "orbital make-up of the electronic states", "method": {"name": "r²SCAN, with Löwdin's projections of the states", "program": "our DFT code", "known_error": "In our tests on 61 crystals, our DFT code and VASP agreed within 0.05 eV on a centre and 1 point on a share nine times in ten, but another choice of orbitals often changes a share by 10 to 60% of itself, and typically moves a centre by 0.1 eV, or by 0.3 for an early metal's d and 0.7 for a metal's p."}, "notes": ["Our DFT code projects the states on free atoms' orbitals, made orthogonal by Löwdin's method, and our own script averages over energy, so counts and shares are approximate.", "A shell's centre is the mean energy of the middle 80% of its filled states, over all its element's atoms, and its marks are the means around their 10% and 90% points. Its count includes its share of the bonds, so a formally empty shell has one too.", "Energies are from the Fermi level, and states are counted down to −12 eV, or −17 for Cr 3d. A shell may have gaps between its marks, so its centre is a mean and needn't be a level. Weight in a distant band can pull a mark far out, and the centre too.", "Densities of states are of both spins, and are converged to about 5%, except beside narrow peaks and in dips. Those at the Fermi level are averaged over about 0.1 eV, so beside a steep edge they take in its tail.", "The rest of the states lies in shells that aren't named, such as most elements' outer s, or in no orbital, as between the atoms. Most metals' empty p shells aren't projected on, so their neighbours' counts and shares take in part of that weight.", "The remaining notes are on the crystal's structure and ground state.", "r²SCAN puts the magnetic metals Cr, Fe and Co too low in energy beside many of their compounds, so one that has been made can seem unstable, most of all where that element is among its competing phases.", "r²SCAN can give a metal moments that are too large, or that the real one lacks, and can choose the wrong order."], "caution": "The crystal's structure or ground state is in some doubt; see the notes after the results.", "structure": {"cell": {"a": 8.575, "b": 5.413, "c": 6.311, "beta": 132.83}, "sites": [["Cr", "2a", 0, 0, 0], ["Mn", "2a", 0.0832, 0, 0.6657], ["Mn", "2a", 0.5043, 0, 0.0017], ["Ru", "2a", 0.5907, 0, 0.6686], ["Ru", "4b", 0.2502, 0.249, 0.4958], ["Ru", "4b", 0.3365, 0.25, 0.1674]], "relaxed_in": "r²SCAN", "starting_structure": "a calculated one from the Alexandria database"}, "values": {"filled_shells": {"Cr 3d": {"electrons_per_atom": 4.9, "centre_eV": -2.1, "lower_mark_eV": -4.5, "upper_mark_eV": -0.5}, "Mn 3d": {"electrons_per_atom": 5.6, "centre_eV": -2.82, "lower_mark_eV": -4.8, "upper_mark_eV": -0.9}, "Ru 4d": {"electrons_per_atom": 7.3, "centre_eV": -2.89, "lower_mark_eV": -5.1, "upper_mark_eV": -0.7}}, "states_at_the_fermi_level_per_eV_per_atom": 0.9, "mean_states_per_eV_per_atom_in_ranges_from_the_fermi_level": {"−1.5 to 0 eV": 1.18, "−0.3 to 0 eV": 0.93, "0 to 0.3 eV": 0.8, "0 to 1.5 eV": 0.82}, "shares_at_the_fermi_level_percent": {"Ru 4d": 62, "Mn 3d": 14, "Cr 3d": 11, "the rest": 12}, "states_at_the_fermi_level_per_eV_per_atom_of_its_element": {"Cr 3d": 0.81, "Mn 3d": 0.51, "Ru 4d": 0.9}}, "ground_state": {"method": "r²SCAN", "program": "our DFT code", "energy_above_hull_meV_per_atom": 77, "magnetic_order": "antiferromagnetic"}, "notes_on_the_results": {"notes": ["Within 1.5 eV of the Fermi level the density of states, per eV and atom and averaged over about 0.1 eV, is highest (1.51) at the lower end of that range. Within 1.5 eV of the Fermi level it is lowest (0.64) at +0.65 eV.", "The remaining notes are on the crystal's structure and ground state.", "The ground state leaves out spin–orbit coupling, which is strong on Ru, and can change or remove the moments, and with them the order and any gap."]}, "run_times": {"this_property": ["Our DFT code, r²SCAN single point with density of states (16 atoms, 256 k-points, 1,568-point k-mesh for the density of states, spin-polarised): 3.5 min on 16 vCPUs (AMD EPYC)."]}}